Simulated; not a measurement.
{"formula": "NaAlNb(PO4)3", "space_group": "R3c", "property": "Bader charges", "method": {"name": "r²SCAN, with Bader's analysis of the density", "program": "our DFT code", "known_error": "In our tests on over 100 crystals, our DFT code's and VASP's mean charges of an element differed by 0.01 e in the median, and by about 0.3 e at most, in perchlorates, where our DFT code's match a calculation with all the electrons."}, "notes": ["Sites are numbered by element in the order of the structure's list, and are given only where an element's atoms differ by 0.05 e or more.", "A Bader charge is not an oxidation state: in a salt it's usually smaller, and in an alloy it also counts how the atoms share the space.", "Our own script averages the atoms' charges, and gives any maximum of the density on a bond between two like atoms of a non-metal or metalloid to those atoms.", "The remaining notes are on the crystal's structure and ground state.", "In a wide-gap oxide of Ti, V, Nb, Ta, Mo or W, the gap in r²SCAN is typically 0 to 15% below the measured edge of absorption, by our tests."], "structure": {"cell": {"a": 8.508, "c": 21.783}, "sites": [["Na", "6a", 0, 0, -0.0015], ["Al", "6a", 0, 0, 0.1385], ["Nb", "6a", 0, 0, 0.3514], ["P", "18b", 0.0154, 0.2933, 0.2414], ["O", "18b", 0.0213, 0.1962, 0.9054], ["O", "18b", 0.0292, 0.1982, 0.1853], ["O", "18b", 0.1553, 0.4722, 0.967], ["O", "18b", 0.1795, 0.4788, 0.2491]], "relaxed_in": "r²SCAN", "starting_structure": "a calculated one from the Materials Project"}, "values": {"mean_charges_e": {"Na": 0.91, "Al": 2.64, "Nb": 3.01, "P": 3.92, "O": -1.53}, "charges_of_unlike_sites_e": {"O1": -1.46, "O2": -1.61, "O3": -1.43, "O4": -1.61}, "mean_basin_volumes_Å3": {"Na": 9.5, "Al": 3.2, "Nb": 8.7, "P": 2.8, "O": 16.2}}, "ground_state": {"method": "r²SCAN", "program": "our DFT code", "energy_above_hull_meV_per_atom": 0, "magnetic_order": "none"}, "run_times": {"this_property": ["Our DFT code, r²SCAN single point with Bader charges (36 atoms, 108 k-points): 29 s on 16 vCPUs (Intel Xeon)."]}}